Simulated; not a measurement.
{"formula": "MgMnF5", "space_group": "P2_1/c", "property": "Bader charges", "method": {"name": "r²SCAN+U (U = 1.7 eV on Mn), with Bader's analysis of the density", "program": "our DFT code", "known_error": "In our tests on over 100 crystals, our DFT code's and VASP's mean charges of an element differed by 0.01 e in the median, and by about 0.3 e at most, in perchlorates, where our DFT code's match a calculation with all the electrons."}, "notes": ["Sites are numbered by element in the order of the structure's list, and are given only where an element's atoms differ by 0.05 e or more.", "A Bader charge is not an oxidation state: in a salt it's usually smaller, and in an alloy it also counts how the atoms share the space.", "Our own script averages the atoms' charges, and gives any maximum of the density on a bond between two like atoms of a non-metal or metalloid to those atoms.", "The remaining notes are on the crystal's structure and ground state.", "In our tests on five chlorides and bromides, the gap in r²SCAN with a U was up to 1.5 eV too narrow. We have tested no fluoride, whose gap may be several eV too narrow.", "r²SCAN+U can choose the wrong magnetic order, or give one to a crystal that really has none."], "structure": {"cell": {"a": 4.996, "b": 9.399, "c": 7.727, "beta": 110.07}, "sites": [["Mg", "4e", 0.0246, 0.013, 0.2187], ["Mn", "4e", 0.3886, 0.24, 0.6282], ["F", "4e", 0.0881, 0.1183, 0.6225], ["F", "4e", 0.1381, 0.1111, 0.0108], ["F", "4e", 0.3049, 0.16, 0.3583], ["F", "4e", 0.3084, 0.6388, 0.3479], ["F", "4e", 0.3664, 0.6027, 0.7492]], "relaxed_in": "r²SCAN+U (U = 1.7 eV on Mn)", "starting_structure": "a calculated one from the Materials Project"}, "values": {"mean_charges_e": {"Mg": 1.81, "Mn": 2.07, "F": -0.78}, "charges_of_unlike_sites_e": {"F1": -0.77, "F2": -0.79, "F3": -0.83, "F4": -0.76, "F5": -0.73}, "mean_basin_volumes_Å3": {"Mg": 4.7, "Mn": 7.8, "F": 14.5}}, "ground_state": {"method": "r²SCAN+U", "program": "our DFT code", "energy_above_hull_meV_per_atom": 35, "magnetic_order": "antiferromagnetic"}, "run_times": {"this_property": ["Our DFT code, r²SCAN+U single point with Bader charges (28 atoms, 108 k-points, spin-polarised): 65 s on 16 vCPUs (AMD EPYC)."]}}